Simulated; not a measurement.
{"formula": "Ni5Ge", "space_group": "Cmmm", "property": "optical response and colour of a metal", "method": {"name": "r²SCAN", "program": "dft", "known_error": "In our tests on 21 metals, its reflectance near 633 nm missed the measured one by 4 percentage points in the median, but by 19 to 28 in copper, TiN and AuAl₂, and in an earlier test by 38 in VN."}, "notes": ["The spectrum is that of independent particles, without local fields or spin–orbit coupling. The free electrons' damping isn't calculated, but taken as 0.1 eV. The transitions between bands are smeared by 0.1 eV, and their lifetimes, which would smooth peaks and dips, are left out.", "A reflectance is a flat surface's at normal incidence, and the colour is that of its mirror reflection in daylight. They and ε are means over polarisations. The film is free-standing and has that mean ε, and the sunlight is AM1.5G. The sphere is far smaller than the wavelength, and a value for a range is a mean over photon energy.", "These are the figures of the magnetic order that is given, and can change much with that order. The plasma energy and colour can be far off if the moments are false.", "The lowest plasmon is taken as the first energy at which ε₁ rises through zero with an ε₂ under 2, or under 5 if that zero is sharp. The strongest peak of energy loss can lie far higher. Over 8 eV ε₁ often grazes zero, so the plasmon can be many eV wide, and another zero could have counted. Its energy hasn't been tested against measurement.", "The remaining notes are on the crystal's structure and ground state.", "r²SCAN can give a metal moments that are too large, or that the real one lacks, and can choose the wrong order."], "values": {"unscreened_plasma_energy_of_free_electrons_eV": 4.55, "least_unscreened_plasma_energy_over_polarisations_eV": 4.28, "polarisation_of_plasmon_and_onset": "along c", "lowest_plasmon_eV": 18.23, "interband_onset_eV": null, "reflectance_percent": {"450 nm": 62, "550 nm": 65, "633 nm": 66, "650 nm": 66}, "permittivity_at_633_nm": {"ε1": -10, "ε2": 23}, "interband_ε2": {"0.5 eV": 87, "0.75 eV": 73, "1 eV": 53, "1.25 eV": 42, "1.5 eV": 31, "2 eV": 22, "3 eV": 9.7, "5 eV": 7.4}, "plasmonic_quality_−ε1/ε2_at_633_nm": 0.45, "colour_CIELAB": {"L*": 85, "a*": -1, "b*": 3, "C*": 3}, "sunlight_absorbed_by_an_opaque_piece_percent": 32, "daylight_through_a_10_nm_film_percent": 21, "width_of_hyperbolic_range_eV": 0.0, "absorption_of_a_small_sphere_in_water_um2_per_um3": {"400 to 700 nm": 17, "700 to 1350 nm": 3.7}, "mean_interband_ε2_from_800_to_2500_nm": 56}, "structure": {"cell": {"a": 3.554, "b": 10.431, "c": 3.522}, "sites": [["Ni", "2a", 0, 0, 0], ["Ni", "4i", 0, 0.3315, 0], ["Ni", "4j", 0, 0.1662, 0.5], ["Ge", "2c", 0.5, 0, 0.5]], "relaxed_in": "r²SCAN", "starting_structure": "a calculated one from the Alexandria database"}, "ground_state": {"method": "r²SCAN", "program": "dft", "energy_above_hull_meV_per_atom": 35, "magnetic_order": "ferromagnetic"}, "notes_on_the_results": {"notes": ["The free electrons' plasma energy is 4.55 eV (4.3 along a, 4.3 along b and 5.0 along c). The plasmon is given for light polarised along c, where the crystal conducts best. That polarisation's ε₁ first rises through zero at 4.15 eV, but with an ε₂ of 6.1 that is too damped to count as a plasmon. The lowest zero that is sharp, or has little loss, is the plasmon at 18.23 eV.", "Up to 8 eV, the mean ε₂ of the transitions between bands has a local peak of 8.3 at 5.8 eV. For light polarised along c, the ε₂ of the transitions between bands is already over 1 at 0.3 eV, the lowest energy that is looked at, so no onset is given. A clear window, in which it stays under 1 just above the plasmon, is looked for only where the plasmon lies under 5 eV.", "Between 0.5 and 5 eV, a small sphere of it in water absorbs with its most prominent peak at 4.05 eV, where its cross-section for each volume is 59 μm² per μm³ and ε is −1.5 + 6.1i for the polarisation that absorbs most. The sphere's plasmon needs ε₁ near −3.5 and a small ε₂.", "From 4.16 eV to 4.40 eV, ε₁ is negative for one polarisation and positive for another, and that is the widest of several such stretches. But to count as hyperbolic it has to be larger in size than ε₂ in both, and no such range is 0.05 eV wide. Within that stretch it comes nearest at 4.34 eV, where ε is −0.20 + 6.2i along a, −0.30 + 5.7i along b and 0.30 + 6.3i along c."]}, "run_times": {"this_property": ["r²SCAN single point with independent-particle optics (6 atoms, 1,344 k-points, 48 empty bands, spin-polarised): 74 min on 4 vCPUs (AMD EPYC)."]}}